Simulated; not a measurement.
{"formula": "CsTl2ScI6", "space_group": "R3", "property": "Bader charges", "method": {"name": "r²SCAN+rVV10, with Bader's analysis of the density", "program": "our DFT code", "known_error": "In our tests on over 100 crystals, our DFT code's and VASP's mean charges of an element differed by 0.01 e in the median, and by about 0.3 e at most, in perchlorates, where our DFT code's match a calculation with all the electrons."}, "notes": ["A Bader charge is not an oxidation state: in a salt it's usually smaller, and in an alloy it also counts how the atoms share the space.", "Our own script averages the atoms' charges, and gives any maximum of the density on a bond between two like atoms of a non-metal or metalloid to those atoms.", "The values leave out spin–orbit coupling.", "The remaining notes are on the crystal's structure and ground state.", "The gap of a halide in r²SCAN+rVV10 is typically 25 to 35% too narrow, by our tests.", "With spin–orbit coupling a gap in r²SCAN+rVV10 is usually too narrow, so it needn't be nearer the real one than the gap without."], "values": {"mean_charges_e": {"Cs": 0.83, "Tl": 0.6, "Sc": 1.82, "I": -0.64}, "mean_basin_volumes_Å3": {"Cs": 40.8, "Tl": 34.1, "Sc": 11.6, "I": 53.1}}, "structure": {"cell": {"a": 8.541, "c": 22.023}, "sites": [["Cs", "3a", 0, 0, 0], ["Tl", "3a", 0, 0, 0.1877], ["Tl", "3a", 0, 0, 0.7132], ["Sc", "3a", 0, 0, 0.5158], ["I", "9b", 0.0598, 0.385, 0.1076], ["I", "9b", 0.08, 0.7016, 0.2624]], "relaxed_in": "r²SCAN+rVV10", "starting_structure": "a calculated one from the Alexandria database"}, "ground_state": {"method": "r²SCAN+rVV10", "program": "our DFT code", "energy_above_hull_meV_per_atom": 80, "magnetic_order": "none"}, "notes_on_the_results": {"notes": ["The basins leave out 5% of the cell, where the density is under 0.001 electrons per bohr³."]}, "run_times": {"this_property": ["Our DFT code, r²SCAN+rVV10 single point with Bader charges (10 atoms, 98 k-points): 54 s on 4 vCPUs (Intel Xeon)."]}}